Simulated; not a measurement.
{"formula": "Ca2MgN", "space_group": "R-3m", "property": "plasma frequency and Fermi velocity", "method": {"name": "r²SCAN", "program": "The DFT code and BoltzTraP2 26.3.1", "known_error": "In our tests on 28 metals, its plasma frequencies missed the measured ones by 13% in the median and were mostly too high, most of all in the magnets Fe and FeSn, at 1.7 and 2.6 times the measured."}, "notes": ["BoltzTraP2 interpolated the bands from 1909 irreducible k-points. The sums over the Fermi surface are at 300 K, without spin–orbit coupling. The plasma frequency is Drude's, unscreened. All electrons are taken to have one mean free path λ, which isn't calculated. Correlations that make electrons heavier are left out."], "values": {"plasma_frequency_eV": 4.64, "rms_fermi_velocity_1e5_m_per_s": 8.01, "resistivity_times_mean_free_path_1e-16_ohm_m2": 19.6, "lowest_plasma_frequency_eV": 0.86, "highest_plasma_frequency_eV": 5.65, "resistivity_times_mean_free_path_along_best_axis_1e-16_ohm_m2": 13.3, "resistivity_times_mean_free_path_along_worst_axis_1e-16_ohm_m2": 357}, "structure": {"cell": {"a": 3.526, "c": 26.72}, "sites": [["Ca", "6c", 0, 0, 0.2137], ["Mg", "3a", 0, 0, 0], ["N", "3b", 0, 0, 0.5]], "relaxed_in": "r²SCAN", "starting_structure": "a calculated one from the Alexandria database"}, "ground_state": {"method": "r²SCAN", "program": "dft", "energy_above_hull_meV_per_atom": 59, "magnetic_order": "none"}, "notes_on_the_results": {"notes": ["The plasma frequency is 5.65 eV in the ab plane and 0.86 along c, with a root mean square of 4.64. On their own k-mesh, these sums have 0.31 states per eV and atom at the Fermi level.", "The resistivity times λ is 13.3 × 10⁻¹⁶ Ω m² in the ab plane and 357 along c, with a harmonic mean of 19.6."]}, "run_times": {"this_property": ["r²SCAN single point with band energies, 5 runs (4 atoms, 578 k-points): from 10 s (bands at 88 k-points) to 14 s (bands at 320 k-points) on 4 vCPUs (AMD EPYC), summing to 60 s.", "r²SCAN single point with band energies, 2 runs (4 atoms, 578 k-points): 7 s (bands at 595 k-points) and 11 s (bands at 1,909 k-points) on 16 vCPUs (AMD EPYC).", "BoltzTraP2, band interpolation and Boltzmann transport, 4 runs (4 atoms, 2 bands): from 7 s (88 irreducible k-points) to 28 s (1,909 irreducible k-points) on 4 vCPUs (AMD EPYC), summing to 50 s.", "Together these used 12 vCPU-minutes."]}}